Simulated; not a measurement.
{"formula": "Sc2NiRhAl4", "space_group": "Amm2", "property": "orbital make-up of the electronic states", "method": {"name": "r²SCAN, with Löwdin's projections of the states", "program": "our DFT code", "known_error": "In our tests on 61 crystals, our DFT code and VASP agreed within 0.05 eV on a centre and 1 point on a share nine times in ten, but another choice of orbitals often changes a share by 10 to 60% of itself, and typically moves a centre by 0.1 eV, or by 0.3 for an early metal's d and 0.7 for a metal's p."}, "notes": ["Our DFT code projects the states on free atoms' orbitals, made orthogonal by Löwdin's method, and our own script averages over energy, so counts and shares are approximate.", "A shell's centre is the mean energy of the middle 80% of its filled states, over all its element's atoms, and its marks are the means around their 10% and 90% points. Its count includes its share of the bonds, so a formally empty shell has one too.", "Energies are from the Fermi level, and states are counted down to −12 eV, or −17 for Sc 3d and Al 3p. A shell may have gaps between its marks, so its centre is a mean and needn't be a level. Weight in a distant band can pull a mark far out, and the centre too.", "Densities of states are of both spins, and are converged to about 5%, except beside narrow peaks and in dips. Those at the Fermi level are averaged over about 0.1 eV, so beside a steep edge they take in its tail.", "The rest of the states lies in shells that aren't named, such as most elements' outer s, or in no orbital, as between the atoms. Most metals' empty p shells aren't projected on, so their neighbours' counts and shares take in part of that weight.", "The d shell of Sc is wide enough to take in part of the neighbours' states, so its weight in the filled states and at the Fermi level can be too high."], "structure": {"cell": {"a": 6.826, "b": 4.045, "c": 9.512}, "sites": [["Sc", "2a", 0, 0, 0], ["Sc", "2b", 0.5, 0, 0.1347], ["Ni", "2a", 0, 0, 0.2767], ["Rh", "2b", 0.5, 0, 0.8556], ["Al", "4c", 0.1918, 0, 0.7128], ["Al", "4c", 0.2949, 0, 0.4188]], "relaxed_in": "r²SCAN", "starting_structure": "a calculated one from the Open Quantum Materials Database"}, "values": {"filled_shells": {"Sc 3d": {"electrons_per_atom": 1.8, "centre_eV": -1.99, "lower_mark_eV": -5.2, "upper_mark_eV": -0.2}, "Ni 3d": {"electrons_per_atom": 8.9, "centre_eV": -2.19, "lower_mark_eV": -3.2, "upper_mark_eV": -1.2}, "Rh 4d": {"electrons_per_atom": 8.5, "centre_eV": -3.04, "lower_mark_eV": -4.6, "upper_mark_eV": -1.5}, "Al 3p": {"electrons_per_atom": 2.4, "centre_eV": -3.07, "lower_mark_eV": -6.6, "upper_mark_eV": -0.6}}, "states_at_the_fermi_level_per_eV_per_atom": 0.57, "mean_states_per_eV_per_atom_in_ranges_from_the_fermi_level": {"−1.5 to 0 eV": 0.6, "−0.3 to 0 eV": 0.54, "0 to 0.3 eV": 0.48, "0 to 1.5 eV": 0.5}, "shares_at_the_fermi_level_percent": {"Sc 3d": 40, "Al 3p": 34, "Ni 3d": 7, "Rh 4d": 7, "the rest": 12}, "states_at_the_fermi_level_per_eV_per_atom_of_its_element": {"Sc 3d": 0.92, "Ni 3d": 0.34, "Rh 4d": 0.32, "Al 3p": 0.39}}, "ground_state": {"method": "r²SCAN", "program": "our DFT code", "energy_above_hull_meV_per_atom": 27, "magnetic_order": "none"}, "notes_on_the_results": {"notes": ["Within 1.5 eV of the Fermi level the density of states, per eV and atom and averaged over about 0.1 eV, is highest (1.04) at +1.35 eV. Within 1.5 eV of the Fermi level it is lowest (0.27) at +0.65 eV."]}, "run_times": {"this_property": ["Our DFT code, r²SCAN single point with density of states (8 atoms, 500 k-points, 3,240-point k-mesh for the density of states): 30 s on 16 vCPUs (AMD EPYC)."]}}